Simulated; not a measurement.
{"formula": "SrAu2Ga", "space_group": "Pnma", "property": "relaxed structure and formation energy", "method": {"name": "r²SCAN", "program": "dft", "known_error": "On alloys and other crystals with few anions or none in our tests, it missed measured formation enthalpies by 0.05 eV per atom and volumes by 1.5% on average. Its competing phases and elements may have used any of our builds. Put on one zero, their energies agreed within 0.13 meV per atom in nine of ten, but about one magnetic run in fifty ended in another state."}, "notes": ["A learned potential took the relaxation's first steps, and DFT finished it. No distortion of lower symmetry was looked for, except any that an order of spins or orbitals brings, so the crystal may be unstable against one.", "The values with spin–orbit coupling rest on a further run, with no atom moved. All the others leave it out.", "The hull is built from a list of measured and predicted phases of these elements, in the same method. Most of those were relaxed by a learned potential and then loosely by DFT, which in a few left the potential's cell as it was.", "In our tests the cohesive energies of 22 transition metals missed by 0.4 eV per atom on average, and a compound carries its elements' errors in proportion.", "The states at the Fermi level are averaged over about 0.1 eV.", "The formation energy is relative to fcc Sr (ferromagnetic in r²SCAN, unlike the real metal; the moments lower that metal by about 8 meV per Sr atom), fcc Au and α-Ga."], "caution": "Some of these results are doubtful; see the notes after them.", "values": {"formation_energy_eV_per_atom": -0.667, "energy_above_hull_meV_per_atom": 30, "cohesive_energy_eV_per_atom": 3.54, "band_gap_eV": 0.0, "states_at_fermi_level_per_eV_per_atom": 0.23, "unenhanced_sommerfeld_coefficient_mJ_per_K2_per_mol_of_atoms": 0.55, "density_g_per_cm3": 10.33, "volume_Å3_per_atom": 22.16, "magnetic_order": "none", "formation_energy_with_spin_orbit_eV_per_atom": -0.675, "band_gap_with_spin_orbit_eV": 0.0, "states_at_fermi_level_with_spin_orbit_per_eV_per_atom": 0.22, "dimensions_of_bonding": 3, "is_polar": false, "nearest_neighbours_Å": {"Au–Ga": 2.61, "Sr–Au": 3.19}, "neighbours": {"Sr": "8 Au at 3.19 to 3.37 Å, 3 Ga (1 at 3.29, 1 at 3.32 and 1 at 3.38 Å) and 2 Sr at 4.05 Å [2 more Ga at 3.91 Å]", "Au": "3 Ga (1 at 2.61, 1 at 2.67 and 1 at 2.90 Å), 4 Au (1 at 2.81, 1 at 3.14 and 2 at 3.39 Å) and 4 Sr at 3.19 to 3.37 Å", "Ga": "6 Au (2 at 2.61, 2 at 2.67 and 2 at 2.90 Å) and 3 Sr (1 at 3.29, 1 at 3.32 and 1 at 3.38 Å)"}, "lowest_mixture_of_other_formulas": [{"formula": "SrAu2Ga2", "space_group": "P4/nmm", "share_of_atoms": 0.625, "formation_energy_eV_per_atom": -0.64, "structure_is_from": "the Materials Project"}, {"formula": "SrAu2", "space_group": "Imma", "share_of_atoms": 0.375, "formation_energy_eV_per_atom": -0.793, "structure_is_from": "the Materials Project"}], "energy_above_that_mixture_meV_per_atom": 30}, "structure": {"cell": {"a": 7.959, "b": 7.157, "c": 6.225}, "sites": [["Sr", "4c", 0.0222, 0.25, 0.1492], ["Au", "8d", 0.1807, 0.0538, 0.5796], ["Ga", "4c", 0.3664, 0.25, 0.8567]], "relaxed_in": "r²SCAN", "before_relaxation": {"source": "a calculated one from the Alexandria database", "space_group": "Pnma", "cell": {"a": 8.027, "b": 7.277, "c": 6.25}, "sites": [["Sr", "4c", 0.0235, 0.25, 0.1472], ["Au", "8d", 0.182, 0.0536, 0.5826], ["Ga", "4c", 0.3707, 0.25, 0.8586]]}}, "notes_on_the_results": {"notes": ["Learned potentials relaxed some other structures of this formula and put them higher, and DFT didn't calculate them, so one may still be lower. The nearest are in space groups P6_3/mmc and R-3m, and are estimated to lie about 45 and 50 meV per atom higher.", "The relaxed crystal is itself among the listed phases, one from Alexandria.", "No lower state came from starting with parallel spins.", "Its electrons could fill whole bands, but these overlap the next by at least 0.70 eV."]}, "run_times": {"relaxation_and_ground_state": ["The learned potential PET-MAD, first guess at the structure, which DFT may not use (16 atoms): 17 s on 4 vCPUs (AMD EPYC).", "r²SCAN single point, 2 runs (16 atoms): 15 s (36 k-points, spin-polarised) and 26 s (96 k-points, light settings) on 4 vCPUs.", "r²SCAN single point, 3 runs (16 atoms): from 10 s (280 k-points) to 15 s (96 k-points, spin-polarised, light settings) on 16 vCPUs, summing to 35 s.", "r²SCAN relaxation (16 atoms, 120 k-points, 6 steps): 42 s on 16 vCPUs (Intel Xeon).", "r²SCAN single point with band energies (16 atoms, 144 k-points, bands at 142 k-points): 45 s on 16 vCPUs (Intel Xeon).", "r²SCAN single point with density of states (16 atoms, 54 k-points, 432-point k-mesh for the density of states): 25 s on 16 vCPUs (Intel Xeon).", "r²SCAN+SOC single point with density of states (16 atoms, 54 k-points, 432-point k-mesh for the density of states): 84 s on 16 vCPUs (Intel Xeon).", "Together these used 65 vCPU-minutes."]}}